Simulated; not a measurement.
{"material": "Two layers of GaS, parallel, with added electrons or holes", "series": ["Two layers of GaS, parallel: the density of added electrons changes"], "method": "Plane-wave PAW DFT in VASP, for free-standing layers, in r²SCAN+rVV10, rev-vdW-DF2, rev-vdW-DF2 with spin–orbit coupling and LDA at 480 eV and 24×24 k-points. Each method's structures were relaxed with no field or carriers, and their atoms are held, so only the electrons respond. Electrons are added, or for a negative density taken away, with Fermi–Dirac fillings at 300 K and a truncated Coulomb interaction. So their field is the same on both sides, as between two distant, equal gates. A point is null where that field would pull the electrons out into the vacuum. Energies are the electrons' free energies. There is no magnetism, and spin–orbit coupling only where it's named, though it can decide which valleys the carriers fill. VASP's BRMIX warning comes at the first mixing, since the runs start from neutral atoms. At +0.3, +1 and +3×10¹³ electrons/cm² the carriers can fill light pockets, so all but the energies are from 45×45 k-points. With added electrons, the band edge is also sought between the k-points, every 0.02 Å⁻¹ along the lines of symmetry. Each layer's type of structure is assumed, and it may never have been made in that form. The FFT grids are set by hand, so that compared runs share them, and VASP warns wherever one is under its accurate size.", "definitions": "A stacking's letters are its planes' sites from the bottom, with capitals for the anions and a space between layers. Two layers are parallel if the sites run the same way from the first plane of each to its second. In the eclipsed stacking the facing anions lie over each other, and the hollow ones are a third and two thirds of the cell's long diagonal from it. The bridge lies midway between the hollows. The second hollow is the first's mirror image, with the opposite steps. The potential's step is the electrostatic potential in the vacuum above less that below, and so is positive where the dipole points up. With carriers, each side's sloping potential is carried on to the plane midway between the outermost atoms. Each list runs over the stated points.", "known_errors": ["Against measurements, r²SCAN+rVV10's mean absolute error, as a share of their mean, is 38% for the steps of MoS₂'s and WSe₂'s bilayers with up to 5×10¹² carriers/cm² (Deb et al., arXiv:2206.12215; 9 values, mostly too high; 82% in changes between like cases, with 8 of 13 the right way; mark missed). The marks are our own, and were set beforehand. In rev-vdW-DF2 with spin–orbit coupling the error is 52%, with 13 of those changes the right way. Those devices had one gate, where this calculation has two, and their authors warn that the probe underestimates the step under a gate.", "With the atoms held, the lattice's own response is missing."], "added_electrons_1e13_per_cm2": [-3, -1, -0.3, 0, 0.3, 1, 3], "first hollow (AbbA BccB)": {"potential's_step_mV": {"r²SCAN+rVV10": [-6.1, -8.5, -9.7, -10.3, -9.4, -7.8, -4.6], "LDA": [-16.0, -20.4, -22.5, -23.5, -20.2, -14.7, -6.1]}, "carriers'_share_on_each_layer_from_the_bottom": {"r²SCAN+rVV10": [[0.5, 0.5], [0.49, 0.51], [0.49, 0.51], null, [0.49, 0.51], [0.49, 0.51], [0.49, 0.51]], "LDA": [[0.49, 0.51], [0.49, 0.51], [0.49, 0.51], null, [0.52, 0.48], [0.51, 0.49], [0.5, 0.5]]}, "Fermi_level_over_the_carriers'_band_edge_meV": {"r²SCAN+rVV10": [29.0, 62.0, 95.0, null, -58.0, -23.0, 15.0], "LDA": [32.0, 64.0, 97.0, null, -59.0, -25.0, 14.0]}}, "energies_meV_per_cell": {"the bridge over the first hollow (AbbA BccB)": {"r²SCAN+rVV10": [13.76, 13.48, 13.31, 13.23, 13.26, 13.29, 13.26], "LDA": [13.99, 13.6, 13.4, 13.3, 13.33, 13.38, 13.37]}}, "r²SCAN+rVV10_structure_of_the_first_hollow": {"cell_A": [[3.0972, -1.7882, 0.0], [3.0972, 1.7882, 0.0], [0.0, 0.0, 27.0]], "fractional_positions": {"S": "0.0000 0.0000 0.2711; 0.0000 0.0000 0.4410; 0.3333 0.3333 0.5590; 0.3333 0.3333 0.7289", "Ga": "0.3333 0.3333 0.3109; 0.3333 0.3333 0.4012; 0.6667 0.6667 0.5988; 0.6667 0.6667 0.6891"}}, "run_times": ["r²SCAN+rVV10 relaxation in VASP, 2 runs (4 atoms): 421 to 464 s each on 8 vCPUs (AMD EPYC).", "r²SCAN+rVV10 relaxation in VASP (8 atoms): 1,244 s on 16 vCPUs (AMD EPYC).", "r²SCAN+rVV10 relaxation in VASP (8 atoms): 1,087 s on 32 vCPUs (Intel Xeon).", "r²SCAN+rVV10 single point with carriers in VASP, 14 runs (8 atoms): 258 to 984 s each on 32 vCPUs (AMD EPYC, Intel Xeon).", "r²SCAN+rVV10 single point and bands with carriers in VASP, 3 runs (8 atoms): 1,161 to 3,470 s each on 32 vCPUs (AMD EPYC, Intel Xeon).", "rev-vdW-DF2 relaxation in VASP, 2 runs (4 to 8 atoms): 238 to 429 s each on 8 vCPUs (AMD EPYC, Intel Xeon).", "rev-vdW-DF2 relaxation in VASP (8 atoms): 411 s on 16 vCPUs (Intel Xeon).", "rev-vdW-DF2 single point with carriers in VASP, 14 runs (8 atoms): 77 to 597 s each on 32 vCPUs (AMD EPYC, Intel Xeon).", "rev-vdW-DF2 single point and bands with carriers in VASP, 3 runs (8 atoms): 534 to 677 s each on 32 vCPUs (AMD EPYC, Intel Xeon).", "rev-vdW-DF2 single point with carriers and spin–orbit coupling in VASP, 7 runs (8 atoms): 646 to 2,936 s each on 32 vCPUs (AMD EPYC, Intel Xeon).", "rev-vdW-DF2 single point and bands with carriers and spin–orbit coupling in VASP, 3 runs (8 atoms): 2,331 to 3,782 s each on 32 vCPUs (AMD EPYC, Intel Xeon).", "LDA relaxation in VASP, 2 runs (4 to 8 atoms): 93 to 310 s each on 8 vCPUs (AMD EPYC, Intel Xeon).", "LDA relaxation in VASP (8 atoms): 316 s on 16 vCPUs (AMD EPYC).", "LDA single point with carriers in VASP, 14 runs (8 atoms): 93 to 710 s each on 32 vCPUs (AMD EPYC, Intel Xeon).", "LDA single point and bands with carriers in VASP, 3 runs (8 atoms): 418 to 630 s each on 32 vCPUs (AMD EPYC, Intel Xeon)."]}